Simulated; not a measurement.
{"material": "amorphous Zn₃₉Sn₃₃Ge₂₈ oxide", "family": "amorphous oxide semiconductors", "design": {"base": "Sn", "second": "Ge", "second_percent": 28, "third": "Zn", "third_percent": 39, "fourth": null, "fourth_percent": 0}, "nominal_atomic_percent": {"Ge": 10.73, "O": 61.69, "Sn": 12.64, "Zn": 14.94}, "method": "One cell of this glass, which learned potentials quenched from the melt and DFT then relaxed. One cell's values scatter about the glass's. Springs kept the hot anions from pairing. So fast a quench leaves more disorder than a real glass has, and the composition may really crystallise or unmix. VASP then calculated the cells in r²SCAN+rVV10 at one k-point, without spin. A cell counts as relaxed if no force is over 0.15 eV/Å. A learned potential proposes how the ions follow a strain or a field, and directions in which it slides are pinned. That can leave one cell's modulus a fifth too high. The moduli are Voigt's averages, an upper bound. Neighbours are counted within 1.32 times the cation's usual distance to its three nearest anions, and their means are over the cations. The mean bond length averages each kind of bond's median. The formation energy is from the elements' crystals and molecules, whose runs had their own cutoff and k-meshes, with no correction. The electrons' responses are plain r²SCAN's. ε∞ is from our DFT code, by perturbation theory on a 3×3×3 mesh, with the cells as VASP had relaxed them. The ions' part of κ is VASP's, with Born charges from a finite field at one k-point. The spectrum is VASP's, of independent electrons on a 3×3×3 mesh, with the empty bands raised by HSE06's shift. Tauc's line is fitted where α is 30,000 to 200,000 per cm, and no gap is given where it ends well below the cells' lowest transitions. The index is at 633 nm, from our DFT code's ε∞, with that spectrum's dispersion.", "check_against_measurements": {"summary": "Against measurements on dense films and bulk glasses of oxides and oxynitrides, this method's mean error, and its root-mean-square error in a change, were: density 1% low and 5% (45 cases); Young's modulus 18% low and 21% (29 cases); index 1% high and 3% (34 cases); dielectric constant κ 3% low and 37% (76 cases); Tauc gap 13% low and 23% (31 cases, and 1 with no value). Over amorphous materials of all sorts, they were 1% high and 2% for 50 bond lengths, and 1% high and 13% for 53 coordination numbers. No formation energy or thermal conductivity was compared. Those cases had ε∞ from VASP's finite field at one k-point, so the index and κ with our DFT code's ε∞ haven't been compared with measurements.", "properties": {"density": {"bar": "met", "least_change_taken_as_resolved": "12%"}, "Young's modulus": {"bar": "missed, with an error in a change of 21% (23% among films), against a bar of 11% and 64% for predicting no change", "least_change_taken_as_resolved": "26%"}, "refractive index": {"bar": "missed, with an error in a change of 4.1% among films, against a bar of 3.5% and 19% for predicting no change", "least_change_taken_as_resolved": "7%"}, "dielectric constant κ": {"bar": "missed, with an error in a change of 37% (45% among films), against a bar of 15% and 90% for predicting no change", "least_change_taken_as_resolved": "57%"}, "mean bond length": {"bar": "missed, with an error in a change of 2.7% among films, against a bar of 2% and 22% for predicting no change", "least_change_taken_as_resolved": "4%"}, "mean coordination number": {"bar": "missed, with an error in a change of 13% (15% among films), against a bar of 10% and 69% for predicting no change", "least_change_taken_as_resolved": "17%"}}}, "atoms_in_the_cell": {"Ge": 11, "O": 61, "Sn": 12, "Zn": 15}, "density_g_per_cm3": 5.738, "youngs_modulus_gpa": 98.651, "mean_coordination": 4.868, "mean_bond_length_angstrom": 1.967, "formation_energy_ev_per_atom": -1.697, "static_dielectric_constant": 14.045, "refractive_index": 2.038, "bulk_modulus_gpa": 107.263, "shear_modulus_gpa": 36.627, "electronic_dielectric_constant": 3.975, "hse06_gap_between_levels_at_gamma_ev": 2.515, "failures": [], "structure_from_the_learned_potential": {"cubic_cell_side_angstrom": 10.671, "positions_angstrom": {"Ge": [[7.421, 8.683, 5.069], [8.619, 6.894, 7.435], [4.049, 3.538, 7.314], [1.414, 6.259, 9.189], [4.805, 3.031, 10.296], [9.192, 7.142, 10.242], [6.452, 6.413, 1.281], [2.9, 5.045, 3.958], [3.162, 10.237, 1.371], [2.278, 1.655, 5.866], [7.522, 1.071, 3.273]], "O": [[8.589, 9.627, 4.151], [8.654, 0.555, 1.601], [0.38, 2.192, 1.717], [3.137, 0.73, 2.684], [9.613, 10.56, 9.71], [0.312, 7.271, 10.204], [2.544, 3.275, 6.411], [6.84, 0.121, 7.888], [5.899, 4.25, 9.585], [5.803, 1.639, 10.489], [1.025, 1.427, 4.659], [9.33, 5.754, 8.906], [1.611, 0.737, 7.172], [2.884, 1.03, 0.236], [9.226, 8.343, 0.911], [6.956, 2.555, 2.591], [7.314, 4.22, 5.107], [3.776, 0.897, 5.337], [4.783, 6.706, 4.998], [6.885, 1.384, 5.039], [9.179, 1.533, 3.991], [1.704, 3.923, 3.151], [3.882, 3.646, 0.965], [1.61, 9.262, 1.232], [5.118, 6.462, 0.224], [5.406, 2.549, 6.944], [0.076, 6.798, 3.043], [3.5, 8.87, 2.832], [2.865, 6.28, 2.64], [4.228, 0.22, 8.17], [8.755, 3.288, 0.019], [4.326, 5.241, 7.349], [7.008, 9.389, 10.223], [10.327, 9.378, 6.7], [9.17, 0.896, 6.493], [4.603, 7.829, 8.0], [4.19, 3.972, 4.257], [1.831, 9.584, 9.122], [1.684, 7.186, 7.652], [7.872, 6.07, 0.19], [6.593, 5.077, 2.329], [8.914, 8.129, 8.769], [4.318, 9.528, 0.187], [0.638, 1.851, 9.569], [7.866, 8.497, 6.757], [3.507, 2.907, 8.971], [2.95, 6.626, 9.904], [9.679, 6.302, 6.183], [0.948, 9.574, 3.984], [7.497, 7.017, 4.568], [1.134, 4.773, 8.283], [9.546, 4.492, 2.854], [2.824, 8.819, 5.793], [6.503, 7.913, 2.187], [2.106, 5.826, 5.328], [10.178, 3.611, 5.468], [7.098, 5.933, 7.686], [5.819, 9.438, 5.221], [1.318, 4.991, 0.281], [6.479, 10.446, 2.707], [8.353, 2.976, 7.895]], "Sn": [[10.201, 10.528, 5.02], [2.373, 0.85, 9.007], [5.617, 10.567, 9.58], [8.792, 10.097, 7.902], [7.632, 9.46, 1.408], [1.582, 8.023, 2.878], [5.51, 0.571, 6.349], [7.867, 4.353, 9.134], [10.644, 2.928, 3.604], [8.335, 2.72, 5.953], [9.793, 1.545, 0.246], [3.448, 7.057, 6.49]], "Zn": [[3.355, 5.578, 0.817], [1.094, 3.594, 9.765], [1.482, 9.121, 7.167], [2.948, 10.125, 4.3], [9.197, 6.033, 4.225], [5.947, 3.762, 3.707], [2.516, 2.381, 1.818], [0.42, 5.299, 1.88], [0.558, 5.066, 6.441], [5.249, 6.24, 8.921], [8.045, 3.898, 1.746], [0.345, 9.279, 10.418], [5.067, 8.078, 3.656], [3.442, 8.428, 9.441], [6.326, 5.758, 5.733]]}}, "structure_relaxed_by_dft": {"cubic_cell_side_angstrom": 10.655, "positions_angstrom": {"Ge": [[7.402, 8.67, 5.053], [8.608, 6.885, 7.421], [4.043, 3.549, 7.301], [1.413, 6.231, 9.174], [4.797, 3.013, 10.292], [9.198, 7.121, 10.228], [6.455, 6.408, 1.295], [2.906, 5.041, 3.965], [3.167, 10.218, 1.375], [2.265, 1.672, 5.854], [7.491, 1.066, 3.275]], "O": [[8.566, 9.629, 4.135], [8.646, 0.559, 1.595], [0.384, 2.177, 1.716], [3.152, 0.741, 2.686], [9.585, 10.559, 9.688], [0.333, 7.258, 10.194], [2.526, 3.292, 6.404], [6.827, 0.118, 7.878], [5.885, 4.242, 9.584], [5.795, 1.613, 10.464], [1.02, 1.428, 4.642], [9.325, 5.74, 8.89], [1.595, 0.745, 7.155], [2.893, 1.024, 0.23], [9.23, 8.342, 0.906], [6.919, 2.543, 2.571], [7.32, 4.218, 5.093], [3.768, 0.917, 5.332], [4.76, 6.691, 4.978], [6.867, 1.38, 5.038], [9.154, 1.547, 3.986], [1.712, 3.913, 3.159], [3.882, 3.64, 0.984], [1.604, 9.247, 1.231], [5.116, 6.473, 0.242], [5.399, 2.55, 6.941], [0.068, 6.783, 3.037], [3.497, 8.855, 2.82], [2.866, 6.271, 2.635], [4.213, 0.217, 8.151], [8.726, 3.278, 0.01], [4.329, 5.254, 7.341], [7.004, 9.36, 10.208], [10.302, 9.354, 6.676], [9.16, 0.897, 6.49], [4.608, 7.848, 7.994], [4.193, 3.964, 4.292], [1.812, 9.565, 9.111], [1.686, 7.177, 7.641], [7.873, 6.058, 0.202], [6.588, 5.072, 2.347], [8.915, 8.119, 8.756], [4.318, 9.496, 0.186], [0.641, 1.834, 9.556], [7.844, 8.486, 6.745], [3.489, 2.91, 8.962], [2.977, 6.574, 9.858], [9.667, 6.294, 6.164], [0.946, 9.565, 3.978], [7.474, 6.998, 4.561], [1.143, 4.746, 8.258], [9.529, 4.481, 2.84], [2.826, 8.827, 5.786], [6.52, 7.909, 2.2], [2.102, 5.837, 5.323], [10.171, 3.614, 5.455], [7.083, 5.922, 7.68], [5.797, 9.432, 5.205], [1.316, 4.978, 0.271], [6.447, 10.431, 2.685], [8.313, 2.965, 7.88]], "Sn": [[10.184, 10.522, 5.009], [2.362, 0.835, 8.99], [5.605, 10.523, 9.557], [8.775, 10.076, 7.888], [7.635, 9.451, 1.408], [1.577, 8.01, 2.88], [5.494, 0.572, 6.346], [7.849, 4.353, 9.117], [10.63, 2.927, 3.591], [8.334, 2.715, 5.938], [9.778, 1.553, 0.24], [3.451, 7.066, 6.487]], "Zn": [[3.364, 5.573, 0.822], [1.169, 3.565, 9.742], [1.464, 9.108, 7.154], [2.957, 10.126, 4.289], [9.162, 5.99, 4.22], [5.935, 3.75, 3.703], [2.51, 2.384, 1.826], [0.418, 5.294, 1.865], [0.566, 5.062, 6.424], [5.231, 6.242, 8.927], [8.023, 3.881, 1.742], [0.322, 9.272, 10.419], [5.064, 8.072, 3.644], [3.412, 8.407, 9.437], [6.3, 5.738, 5.728]]}}, "run_times": ["r²SCAN response to a field in our DFT code, 4 runs (99 to 102 atoms): 29 to 33 s each on one H100."]}